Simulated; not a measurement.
{"formula": "BaPr2MnS5", "space_group": "I4/mcm", "property": "altermagnetism and spin splitting", "method": {"name": "r²SCAN", "program": "our DFT code", "known_error": "Its classing of a given order agreed with a second analysis for all 137 antiferromagnets in our tests, so it is as sure as the calculated order and structure."}, "notes": ["The class leaves out the moments of the 4f electrons that are held in the core, and so holds only while those have no order of their own.", "The remaining notes are on the crystal's structure and ground state.", "Pr is calculated as trivalent, with its 4f electrons held in the core, so their moment and levels are left out. Its PAW file is pslibrary's, regenerated with an added f projector that was set by agreement with VASP.", "r²SCAN can choose the wrong magnetic order, or give one to a crystal that really has none."], "caution": "The crystal's structure or ground state is in some doubt; see the notes after the results.", "values": {"is_altermagnet_without_4f_moments": false, "largest_spin_moment_within_a_sphere_without_4f_moments_μB": 3.99}, "structure": {"cell": {"a": 7.963, "c": 13.801}, "sites": [["Ba", "4a", 0, 0, 0.25], ["Pr", "8h", 0.1618, 0.6618, 0], ["Mn", "4b", 0, 0.5, 0.25], ["S", "4c", 0, 0, 0], ["S", "16l", 0.1508, 0.6508, 0.3659]], "relaxed_in": "r²SCAN", "starting_structure": "a measured one from the Crystallography Open Database"}, "ground_state": {"method": "r²SCAN", "program": "our DFT code", "energy_above_hull_meV_per_atom": 0, "magnetic_order_without_4f_moments": "antiferromagnetic"}, "notes_on_the_results": {"notes": ["In the calculated order, spins are opposed in all of the Mn–Mn pairs at 5.63 Å and in all at 6.90 Å. The real crystal's pattern can be another.", "It isn't an altermagnet, since an inversion takes one spin's atoms to the other's, which makes the two spins' bands the same at every k-point. None of the orders that were searched is one.", "The remaining notes are on the crystal's structure and ground state.", "Without a U, the gap in r²SCAN of a compound with moments on an open d shell can be several times too narrow."]}}